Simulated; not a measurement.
{"formula": "CaZn10Al2", "space_group": "Fmmm", "property": "electric field gradients and quadrupole couplings", "method": {"name": "r²SCAN", "program": "dft", "known_error": "In our tests on 74 crystals, 83 quadrupole couplings of various elements lay typically 10% from the measured ones, and within 25% four times in five, though small ones can be far off."}, "notes": ["The gradients are for atoms at rest. Vzz is the tensor's principal value of largest size. A coupling is the size of eQVzz/h, for the isotope's tabulated quadrupole moment Q (Stone, IAEA, INDC(NDS)-0833, 2021). A site's number counts its element's sites in the structure's order."], "caution": "Some of these results are doubtful; see the notes after them.", "structure": {"cell": {"a": 5.3, "b": 12.409, "c": 12.443}, "sites": [["Ca", "4a", 0, 0, 0], ["Zn", "8e", 0.25, 0.25, 0], ["Zn", "16m", 0, 0.1124, 0.391], ["Zn", "16m", 0, 0.1779, 0.1768], ["Al", "8d", 0.25, 0, 0.25]], "relaxed_in": "r²SCAN", "starting_structure": "a calculated one from the Alexandria database"}, "values": {"sites": {"Ca": {"Vzz_1e21_V_per_m2": 0.58, "asymmetry": 0.2, "isotope": "43Ca", "quadrupole_coupling_size_MHz": 0.576, "highest_NQR_line_MHz": 0.123}, "Zn1": {"Vzz_1e21_V_per_m2": -1.17, "asymmetry": 0.05, "isotope": "67Zn", "quadrupole_coupling_size_MHz": 3.45, "highest_NQR_line_MHz": 1.04}, "Zn2": {"Vzz_1e21_V_per_m2": 1.59, "asymmetry": 0.56, "isotope": "67Zn", "quadrupole_coupling_size_MHz": 4.7, "highest_NQR_line_MHz": 1.34}, "Zn3": {"Vzz_1e21_V_per_m2": 3.52, "asymmetry": 0.76, "isotope": "67Zn", "quadrupole_coupling_size_MHz": 10.4, "highest_NQR_line_MHz": 2.86}, "Al": {"Vzz_1e21_V_per_m2": 0.47, "asymmetry": 0.73, "Vzz_axis": "along b", "isotope": "27Al", "quadrupole_coupling_size_MHz": 1.67, "highest_NQR_line_MHz": 0.462}}}, "ground_state": {"method": "r²SCAN", "program": "dft", "energy_above_hull_meV_per_atom": 50, "magnetic_order": "none"}, "notes_on_the_results": {"notes": ["At Al, a coarser mesh of k-points changes the gradient by 7%.", "By Löwdin's projections, Al's p orbital along the axis of Vzz holds 1.16 electrons, and the two across it 1.02 each on average. These counts move charge from anions to cations, so they compare only between sites with like neighbours, and to about 0.03 electron. In our tests an imbalance of under 0.2 electron followed the gradient poorly.", "At Ca, Zn1, Zn2 and Zn3, a coarser mesh of k-points may change the gradient by up to a quarter, or by 0.04 × 10²¹ V/m² where it is small."]}, "run_times": {"this_property": ["r²SCAN single point with electric field gradients, 2 runs (13 atoms): 10 s (500 k-points) and 21 s (900 k-points) on 16 vCPUs (AMD EPYC).", "r²SCAN single point (13 atoms, 500 k-points): 19 s on 16 vCPUs (AMD EPYC).", "Together these used 13 vCPU-minutes."]}}